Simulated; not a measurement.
{"formula": "Ti3VCo2", "space_group": "P4/mmm", "property": "magnetocrystalline anisotropy and orbital moments", "method": {"name": "r²SCAN with spin–orbit coupling, in the projected form, by second variation, summed by tetrahedra", "program": "dft", "known_error": "On 20 ferromagnetic metals in our tests, given their measured structures and orders, it had the measured easy direction for 16 and the anisotropy constant within a factor of two for 10, but another order can reverse its sign. r²SCAN has no unique form for spins that can tilt. On 60 random magnets with small cells, in the DFT code but with smearing, older PAW data and coarser k-meshes, the spin–orbit part in its multicollinear form, which we trust less, differed from the projected form's by a median of 21%, and had the other sign for 6. In the projected form, second variation came within 10% of self-consistent runs for 56 of the 58 of those that had both."}, "notes": ["In the calculated order, spins are parallel out to 3.01 Å, and opposed in all of the Co–V pairs at 3.17 Å and in none of the Co–Co pairs at 4.18 Å. The real crystal's pattern can be another.", "The anisotropy is for 0 K, and includes the dipolar energy. We haven't tested the orbital moments against measurements.", "An element's sites are numbered as they come in the structure.", "The remaining notes are on the crystal's structure and ground state.", "r²SCAN puts the magnetic metals Cr, Fe and Co too low in energy beside many of their compounds, so one that has been made can seem unstable, most of all where that element is among its competing phases.", "r²SCAN can give a metal moments that are too large, or that the real one lacks, and can choose the wrong order."], "structure": {"cell": {"a": 3.014, "c": 9.239}, "sites": [["Ti", "1a", 0, 0, 0], ["Ti", "2g", 0, 0, 0.3234], ["V", "1d", 0.5, 0.5, 0.5], ["Co", "2h", 0.5, 0.5, 0.1567]], "relaxed_in": "r²SCAN", "starting_structure": "a calculated one from the Alexandria database"}, "values": {"anisotropy_constant_MJ_per_m3": -0.16, "anisotropy_energy_meV_per_magnetic_atom": -0.027, "easy_plane_at_right_angles_to": "c", "direction_is_clear_of_the_k_point_error": true, "spin_magnetisation_T": 0.07, "orbital_moments_μB": {"spins along c": {"Ti1": -0.014, "Ti2": -0.009, "V": -0.02, "Co": 0.042}, "spins along a": {"Ti1": -0.013, "Ti2": -0.009, "V": -0.02, "Co": 0.041}}}, "ground_state": {"method": "r²SCAN", "program": "dft", "energy_above_hull_meV_per_atom": 34, "magnetic_order": "ferrimagnetic"}, "notes_on_the_results": {"notes": ["Spin–orbit coupling is added to the collinear state by second variation. In r²SCAN the spin moments within atomic spheres are Ti1 0.40, Ti2 0.18, V 1.43, Co −1.32 μB. The magnetic atoms are taken to be those of V and Co.", "The spins lie in the plane at right angles to c. Along c they cost 0.0275 meV per magnetic atom more, so K = −0.157 MJ/m³, to within about 0.004 from the k-points and how they are summed.", "In meV per magnetic atom, the energy along a less that along c is made of −0.0076 from spin–orbit coupling in second variation with smearing, +0.0011 from removing the smearing and −0.0210 from the dipolar fields between the atoms (without a sample's shape). Half the change in each element's spin–orbit energy is Ti +0.0030, V −0.0052, Co −0.0052. That splits what two elements cause together equally between them, and would add up to the first part if second order were exact.", "Orbital moments are means over a site's atoms, projected on orthogonalised (Löwdin) atomic orbitals, in second variation, and positive where parallel to the atom's spin.", "The anisotropy field 2|K|/M would be 5.6 T, but no field, magnetic hardness or energy product is given as a value where μ₀M is under 0.2 T.", "The dipolar part is summed over the spin density of the run without spin–orbit coupling. It leaves out each atom's field on itself, taking an atom to be all the points that lie nearest to it. With touching spheres as the atoms, it would be −0.0204 meV per magnetic atom, in place of −0.0210.", "In its projected form, r²SCAN sees the spin density only along the direction that is being tested, so a tilt of the spins away from that direction has no exchange field.", "The finest k-mesh has 3,456 points. The directions' energies are summed on it by tetrahedra, which have no smearing but converge more slowly with the k-mesh. The density, the spin and orbital moments and the elements' shares have a Gaussian smearing of 0.1 eV. The PAW data and the cutoff, of 561 eV, are the defaults of the DFT code."]}, "run_times": {"this_property": ["r²SCAN single point (6 atoms, 432 k-points, spin-polarised): 48 s on 4 vCPUs (Intel Xeon).", "NumPy and SciPy, dipolar sum over the spin density: 7 s on 4 vCPUs (Intel Xeon).", "r²SCAN single point with force-theorem magnetic anisotropy, continued from the converged state (6 atoms, 432 k-points, 3,456-point k-mesh for the non-self-consistent bands, spin-polarised): 5.6 min on 4 vCPUs (Intel Xeon).", "Together these used 26 vCPU-minutes."]}}